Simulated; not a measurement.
{"formula": "BaRuO3", "space_group": "P6_3/mmc", "property": "vacancy", "of": {"defect": "O vacancy", "site": ["O", "6h", 0.5148, 0.0296, 0.25], "charge": 0}, "method": {"name": "r²SCAN supercell, relaxed in a fixed cell", "program": "dft", "known_error": "In 25 pure metals the vacancy's energy was 0.3 eV from the measured one on average and up to 1.1 eV off, and O's in twelve oxides 0.8 eV and up to 1.9; no alloy or metallic compound was checked, and of magnetic compounds only two oxides, whose O vacancies were 0.3 and 0.9 eV too high."}, "notes": ["It is in a ferromagnetic supercell of 90 atoms that repeats every 9.9 Å.", "In the compound the chemical potential of O is at most its element's, and wherever it is lower, the vacancy costs less by as much.", "An element's sites are numbered in the order in which the structure lists them.", "The remaining notes are on the crystal's structure and ground state.", "The measured crystal that matches it was made under high pressure, and may be only metastable at normal pressure.", "Without a U, r²SCAN can turn an insulating oxide or halide with moments into a metal.", "r²SCAN can give a metal moments that are too large, or that the real one lacks, and can choose the wrong order."], "caution": "The crystal's structure or ground state is in some doubt; see the notes after the results.", "values": {"formation_energy_with_its_atom_put_in_its_element_eV": 3.42, "the_same_with_no_atom_moved_eV": 3.77, "element_as": "O₂ molecules", "change_of_net_moment_muB": 0.0}, "structure": {"cell": {"a": 5.744, "c": 14.124}, "sites": [["Ba", "2b", 0, 0, 0.25], ["Ba", "4f", "1/3", "2/3", 0.0906], ["Ru", "2a", 0, 0, 0], ["Ru", "4f", "1/3", "2/3", 0.6564], ["O", "6h", 0.5148, 0.0296, 0.25], ["O", "12k", 0.1645, 0.329, 0.5801]], "relaxed_in": "r²SCAN", "starting_structure": "a measured one from the Crystallography Open Database"}, "ground_state": {"method": "r²SCAN", "program": "dft", "energy_above_hull_meV_per_atom": 0, "magnetic_order": "ferromagnetic"}, "notes_on_the_results": {"notes": ["Of the sites that DFT relaxed, the cheapest is O1.", "Relaxing moves the nearest atoms: 2 Ru by 0.16 Å inwards on average.", "A learned potential (PET-OMat) gave DFT its first guesses, and found no other low minimum by pushing the atoms around this vacancy. Also relaxed: O2, 0.47 eV higher (its largest move is Ru's 0.25 Å). That comparison is only on the relaxation's coarser k-points.", "The remaining notes are on the crystal's structure and ground state.", "The Ru ions lie on a symmetry axis and, by a rough count from the net moment, may have their d level partly filled, and no run started from a Jahn–Teller distortion that alternates from ion to ion. So r²SCAN could have missed a gap that needs such a distortion, or an order of the orbitals or charges.", "The ground state leaves out spin–orbit coupling, which is strong on Ru, and can change or remove the moments, and with them the order and any gap."]}, "run_times": {"this_property": ["The learned potential PET-OMat, relaxations of a supercell with a vacancy (89 atoms, 2 defect positions): 38 s on 16 vCPUs (Intel Xeon).", "r²SCAN relaxation in a fixed cell, 3 runs (18 k-points, spin-polarised): from 3.2 min (90 atoms, 5 steps) to 5.5 min (89 atoms, 10 steps) on 16 vCPUs (AMD EPYC), summing to 13 min.", "r²SCAN single point (30 atoms, 432 k-points, spin-polarised): 4 s on one H100 GPU.", "r²SCAN single point (30 atoms, 54 k-points, spin-polarised): 18 s on 4 vCPUs (AMD EPYC 9R05).", "r²SCAN single point, 2 runs (89 atoms, 18 k-points, spin-polarised): 96 s to 2.5 min each on 16 vCPUs (AMD EPYC).", "r²SCAN single point (89 atoms, 144 k-points, spin-polarised): 6.0 min on 32 vCPUs (AMD EPYC).", "Together these used 7.9 vCPU-hours and 4 s of an H100.", "Its runs, timed or not, include those on the perfect crystal, but not any shared ones behind its element's energy."]}}